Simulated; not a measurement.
{"formula": "Mg3RuRh2Sn3", "space_group": "P-62m", "property": "Mössbauer parameters", "of": {"nucleus": "99Ru"}, "method": {"name": "r²SCAN", "program": "dft", "known_error": "In our tests its isomer shifts missed 11 measured ones by 0.06 mm/s on average, of a range of 1.9."}, "notes": ["The parameters are for atoms at rest. Velocities are for the γ ray of 89.4 keV. The coupling is eQVzz, for the excited level's tabulated quadrupole moment Q of +231 mb (Stone, IAEA, INDC(NDS)-0833, 2021).", "The isomer shift is against Ru metal, from the density at the nucleus by a straight line that is fitted to the measured shifts of 11 sites. Four of those are complex ions, which we calculated in salts of our own choice. We haven't compared this nucleus's calculated couplings with measured ones.", "Spin–orbit coupling is left out, which can move the gradients at and beside Sn. In our tests it moved some heavy elements' by next to nothing, and Bi's in Bi₂Se₃ by over half."], "structure": {"cell": {"a": 7.539, "c": 3.271}, "sites": [["Mg", "3f", 0.3845, 0, 0], ["Ru", "1a", 0, 0, 0], ["Rh", "2d", "1/3", "2/3", 0.5], ["Sn", "3g", 0.7142, 0, 0.5]], "relaxed_in": "r²SCAN", "starting_structure": "a calculated one from the Alexandria database"}, "values": {"sites": {"Ru": {"isomer_shift_mm_per_s": -0.53, "quadrupole_coupling_mm_per_s": 0.72, "Vzz_1e21_V_per_m2": 9.33, "asymmetry": 0, "Vzz_axis": "along c"}}}, "ground_state": {"method": "r²SCAN", "program": "dft", "energy_above_hull_meV_per_atom": 52, "magnetic_order": "none"}, "notes_on_the_results": {"notes": ["By Löwdin's projections, Ru's d orbitals hold 7.74 electrons, and dxy + dx²−y² − (dxz + dyz)/2 − dz² is +0.29, with z along the axis of Vzz. These counts move charge from anions to cations, so they compare only between sites with like neighbours, and to about 0.03 electron. A positive imbalance makes Vzz more positive, but uneven p orbitals, which aren't counted, often outweigh it."]}, "run_times": {"this_property": ["r²SCAN single point with electric field gradients (9 atoms, 3,025 k-points): 16 s on 16 vCPUs (AMD EPYC).", "r²SCAN single point with electric field gradients (9 atoms, 1,539 k-points): 37 s on 4 vCPUs (AMD EPYC).", "r²SCAN single point (9 atoms, 735 k-points): 30 s on 4 vCPUs (AMD EPYC).", "Together these used 8.7 vCPU-minutes."]}}